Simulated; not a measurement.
{"title": "A matched pair for the selective deposition of Mo: MoO₂Cl₂, with PhCOOH as the inhibitor, on Mo(110) and on SiO₂", "precursor": "MoO₂Cl₂ [dichlorodioxomolybdenum]", "inhibitor": "PhCOOH [benzoic acid]", "series": ["Selective deposition: MoO₂Cl₂ [dichlorodioxomolybdenum], after each inhibitor, on two surfaces. The first is bare Mo(110), and the second is amorphous SiO₂ with 4.1 OH per nm²"], "method": "Plane-wave PAW DFT, on periodic slabs. Learned potentials quenched any glass and proposed the poses and paths, and r²SCAN+rVV10 refined the lowest, so it gives the structures, bond lengths and charges. The other functionals' energies are single points on those structures, with hybrids only where the slab has a gap. A lower pose or path may exist, and only a few sorts of first reaction were searched. On a layer those were up to three sorts at what is left of the surface, and one attack on the inhibitor.", "known_errors": "Such calculations failed our test of whether they predict a measured selectivity. A kinetic rule, which we fixed beforehand, turned their energies into a call of growth on one surface, on the other, or with no selectivity. It was right for 22 of 50 published cases (44%), where always saying “no selectivity” is right for 25. Of the 25 selective cases it got 6 and had 3 backwards, and it called 9 of the other 25 selective. Where all the functionals agreed it was right for 19 of 38. On 24 further cases it got 11, as does that same guess. This tests the slabs, the energies and that rule together, and says nothing of any one energy's accuracy. The simpler comparisons of rates that are given here weren't tested themselves, and neither they nor the methods' agreement should be read as a forecast of whether or where a film grows. Each surface is one small, ideal patch, which is taken to stay as it is. A rate is that of the most reactive site that was found, however scarce, so a face with few such sites can seem as reactive as one with many. Steps, grain boundaries, dirt, later reactions, the precursor's decomposition in the gas and the growth of nuclei are left out, so a ratio of first steps' rates isn't a film's selectivity. This method's transition states missed our check against measurements: r²SCAN+rVV10 put 18 of 19, mostly of small molecules on silicon and metals, lower against the gas than experiments do, and was off by 0.38 eV on average (76% of their mean size, or 3.7 decades in a rate at 250 °C), and rev-vdW-DF2 by 0.30 eV (59%). A second check judged r²SCAN+rVV10's mean errors by pass marks that we fixed beforehand. Its measurements are mostly of small molecules, and its desorptions mostly of weakly bound ones, near 200 K. The 55 free-energy barriers to desorption from metals were 22% off, mostly too high, which passes, but is no better than guessing one value for all (rev-vdW-DF2 was 30% off, mostly too low, and misses). Without Au and Ag r²SCAN+rVV10's error is 32%, which would miss. The 31 on bare oxides and graphite were 18% off, which passes (rev-vdW-DF2 was 29% off, and misses). The 20 prefactors of desorption were 1.5 decades off, mostly too high, which only just passes, but is no better than guessing one value for all. The 16 free-energy barriers to a first reaction on metals were 26% off, mostly too low, which misses (rev-vdW-DF2 was 26% off, mostly too low, and misses). The 14 free-energy barriers to a layer's decomposition on metals were 51% off, mostly too high, which misses, and is no better than guessing one value for all (rev-vdW-DF2 was 50% off, and misses). The worst was four times too high, in a perfect layer that left its fragments no free site, and 3 more layers gave no value. The 10 chances that a precursor reacts at a collision were 4.2 decades off, too high in 8, which misses, and is no better than guessing one value for all (rev-vdW-DF2 was 4.0 decades off, too high in 8, and misses). About half of those references are our estimates from the dose that saturates a face, whereas the calculation is for its best site. The 12 chances that H₂ or CH₄ reacts at a collision with a metal were 1.6 decades off, too high in 12, which passes (rev-vdW-DF2 was 1.0 decades off, too high in 10, and passes). The 43 full layers' densities were 27% off, which misses. On metals the outcome was right for 42 of 43 molecules that react on heating, and 18 of 27 that leave whole, which misses. Another 5 of its slowest cases hadn't ended. No rate was checked for a precursor of Mo, Ru or Hf, on a native oxide, or for any precursor on a layer. The SiO₂ slab isn't in its lowest form. The values here count from the slab as it was prepared, unless they say otherwise.", "definitions": "Energies are electronic ones, in eV, with no zero-point term. A binding energy, a top and a reaction energy count from the surface and the molecule apart, and are negative where they lie lower. A reaction's top is its highest saddle, or what stands in for one, and its products may lie higher still. Its barrier is that top above the whole molecule's bound state, as it's given. No barrier was searched between that state and the gas or a path's start, so the desorption barrier is taken as the binding's size. A reaction's values are those of the site where its path was followed, and its product may lie lower at another. A table of the fastest reaction's rates takes each method's own fastest at each temperature. But on a layer each reaction's way in from the gas was followed too, and gives the top where it's the harder step. A layer's loss counts from the intact layer, with any co-reactant apart. It's that of one of the better-held molecules, so a weaker one may go sooner, and the last ones later. A method that has no value for it is given r²SCAN+rVV10's in the fates. Those and the uptakes are a freshly dosed layer's, before any co-reactant. A star marks what is bound to the surface, and ·H a molecule or ligand that has taken up a hydrogen.", "rates": {"about": "Rates are by transition-state theory, from each named method's energies on r²SCAN+rVV10's structures, with a value for each temperature. The spread is the range of the methods' logarithms. rev-vdW-DF2 and optB88-vdW are close kin, so their agreement shows little. Gases are ideal, with their translation, rigid rotation, symmetry number and spin. Calculated vibrations are r²SCAN+rVV10's harmonic ones, of the whole molecule and of the surface's light atoms that it engages. A small imaginary one counts as real, and any under 50 cm⁻¹ is raised to that. Vibrations from the clean face are r²SCAN+rVV10's harmonic ones for the same sort of state without the inhibitor, so they leave out any entropy that crowding takes. Estimated vibrations come from a rule of ours, which turns a gas's rigid motions into soft vibrations and is fitted to calculated ones, so their prefactors are only typical ones. On 919 calculated states, most of them outside that fit, it misses the free energy's thermal part by 12% on average (about 13-fold in a rate at 280 °C), and by far more with bulky ligands, so it's shifted to match a like calculated state where there is one. Every site is taken to cover 0.2 nm², to match the calculated one, to ignore its neighbours and to trap each molecule that strikes it while it's empty. Desorption follows from that by detailed balance. “At once” marks a constant over kT/h, about 10¹³ s⁻¹, where this theory fails and no spread is given. A reaction's rate is how fast an unreacted site is converted for good, if that were its only reaction. A product can fall back until its by-product leaves, or until a further step uses it up, which is assumed to take a second. Only the time that a site spends unreacted is counted, so a rate can exceed that step's. A reaction with no barrier, whose product lies below the bound molecule, is taken straight from the gas, with no wait as that molecule, so its rate is an upper limit. A layer's group that leaves as a molecule counts as lost only once it's in the gas. An H atom that splits off an arriving molecule on a metal is assumed not to return. The rate includes the wait for a molecule, so it can't exceed the collisions, and methods that all reach that limit may still differ on the barrier. Tunnelling, other conformers and a weakly bound molecule's free gliding are left out, so the spread isn't the whole error. These are single steps on an ideal face, and not rates of growth.", "celsius": [250, 400, 550], "pressures_Pa": {"inhibitor": 100}}, "surfaces": {"Mo(110)": {"is": "bare Mo(110)", "work_function_eV": {"r²SCAN+rVV10": 4.74}}, "SiO₂": {"is": "amorphous SiO₂ with 4.1 OH per nm²", "note": "This is one patch of 1.5 nm² of one glass, whose sites differ from each other and from other patches'. It has strained small rings, and hollows about 5 Å deep.", "slab's_band_edges_from_the_vacuum_eV": {"r²SCAN+rVV10": {"highest_filled": -8.15, "lowest_empty": -1.93}, "HSE06-D3(BJ)": {"highest_filled": -9.09, "lowest_empty": -1.75}}}}, "precursor_on_the_clean_surfaces": {"Mo(110)": {"cell": "1.12 nm², 64 atoms before the gas, 3×3 k-points and 540 eV", "doubts": ["Some of these results are doubtful; see the notes after them."], "whole_molecule": {"held_by": "4 bonds between its Mo and the face's Mo, 4 bonds between its O and the face's Mo and 5 bonds between its Cl and the face's Mo", "shortest_distances_Å": {"its Mo to the face's Mo": 2.39, "its O to the face's Mo": 1.91, "its Cl to the face's Mo": 2.51}, "its_most_stretched_bond": "Mo–Cl, by 27%", "bader_charge_of_the_bound_molecule_e": -2.42, "binding_energy_eV": {"r²SCAN+rVV10": -5.06, "rev-vdW-DF2": -4.54, "optB88-vdW": -4.52, "spread": "0.54 eV (11%)"}, "vibrations": "calculated", "desorption": {"log10_prefactor_per_second_at_400_C": 17.6, "log10_rate_constant_per_second": {"r²SCAN+rVV10": [-30.1, -19.5, -12.7], "rev-vdW-DF2": [-25.1, -15.5], "optB88-vdW": [-24.9, -15.4, -9.4]}}}, "fastest_reaction_by_r²SCAN+rVV10_at_400_C": {"equation": "MoO₂Cl₂ → MoO₂Cl* + Cl*", "doubts": ["Some of these results are doubtful; see the notes after them."], "sort": "scission of its Mo–Cl bond", "bader_charge_of_the_gas's_atoms_at_its_end_e": -2.71, "reaction_energy_eV": {"r²SCAN+rVV10": -5.98, "rev-vdW-DF2": -5.35, "optB88-vdW": -5.3, "spread": "0.68 eV (11%)"}, "vibrations": "calculated", "notes_on_the_results": {"doubts": ["No barrier was found on the path to its product, so its rate is an upper limit.", "Its reaction energy is that of a lower form of the product, to which no way was calculated."]}}, "other_reactions": [{"equation": "MoO₂Cl₂ → MoOCl* + O* + Cl*, in which further bonds part too", "doubts": ["Some of these results are doubtful; see the notes after them."], "r²SCAN+rVV10": {"reaction_energy_eV": -6.15}, "notes_on_the_results": {"doubts": ["Another proposed path, which might be lower, came to nothing in DFT.", "One of its bonds parts where no saddle was located, so its saddle is that of another stage.", "Bonds other than its own changed too, and the energies include that."]}}], "notes_on_the_results": {"doubts": ["The bound molecule has a bond far longer than in the gas (Mo–Cl, by 27%), so it's only loosely called whole.", "The single point of the bound molecule has a force of 0.18 eV/Å, where the run that made its structure had 0.02. That run had no spin, and the single point has moments."]}}, "SiO₂": "It isn't given here."}, "inhibitor_on_the_clean_surfaces": {"Mo(110)": {"cell": "1.12 nm², 64 atoms before the gas, 3×3 k-points and 540 eV", "whole_molecule": {"held_by": "12 bonds between its C and the face's Mo and 2 bonds between its O and the face's Mo", "shortest_distances_Å": {"its C to the face's Mo": 2.19, "its O to the face's Mo": 2.07}, "its_most_stretched_bond": "O–C, by 9%", "bader_charge_of_the_bound_molecule_e": -1.68, "binding_energy_eV": {"r²SCAN+rVV10": -4.24, "rev-vdW-DF2": -3.78, "optB88-vdW": -3.52, "spread": "0.72 eV (17%)"}, "vibrations": "calculated", "desorption": {"log10_prefactor_per_second_at_400_C": 19.5, "log10_rate_constant_per_second": {"r²SCAN+rVV10": [-21.6, -12.4, -6.6], "rev-vdW-DF2": [-17.1, -8.9, -3.8], "optB88-vdW": [-14.7, -7.0, -2.2], "spread": [6.9, 5.4, 4.4]}}}, "fastest_reaction_by_r²SCAN+rVV10_at_400_C": {"equation": "PhCOOH → C₇H₅O₂* + H*, by O–H scission", "sort": "scission of its O–H bond", "lengths_at_its_top_Å": {"O–H, parting": 1.26}, "bader_charge_of_the_gas's_atoms_at_its_end_e": -2.44, "vibrations": "calculated", "log10_prefactor_per_second_at_400_C": 13.0}, "other_reactions": [{"equation": "PhCOOH → C₇H₅O₂* + H*, by C–H scission"}]}, "SiO₂": {"cell": "1.45 nm², 101 atoms before the gas, 1×1 k-points and 540 eV", "whole_molecule": {"held_by": "2 hydrogen bonds between its O and the face's H and 1 hydrogen bond between its H and the face's O", "shortest_distances_Å": {"its O to the face's H": 1.66, "its H to the face's O": 1.86}, "bader_charge_of_the_bound_molecule_e": 0.05, "binding_energy_eV": {"r²SCAN+rVV10": -1.45, "rev-vdW-DF2": -1.35, "optB88-vdW": -1.63, "HSE06-D3(BJ)": -1.53, "ωB97M-V": -1.42, "spread": "0.28 eV (19%)"}, "vibrations": "calculated", "desorption": {"log10_prefactor_per_second_at_400_C": 19.0, "log10_rate_constant_per_second": {"r²SCAN+rVV10": [6.2, 9.0, 10.9], "rev-vdW-DF2": [7.1, 9.8, 11.5], "optB88-vdW": [4.5, 7.7, 9.8], "HSE06-D3(BJ)": [5.4, 8.4], "ωB97M-V": [6.5, 9.3, 11.1]}}}, "fastest_reaction_by_r²SCAN+rVV10_at_400_C": {"equation": "OH* + PhCOOH → C₇H₅O₂* + H₂O", "doubts": ["Some of these results are doubtful; see the notes after them."], "sort": "condensation of its O–H with the face's O–H group", "lengths_at_its_top_Å": {"O–H, parting": 1.06, "Si–O, parting": 1.74, "H–O, forming": 1.41, "Si–O, forming": 1.86}, "reaction_energy_with_the_by_product_in_the_gas_eV": {"r²SCAN+rVV10": -0.18, "rev-vdW-DF2": -0.12, "optB88-vdW": -0.35, "HSE06-D3(BJ)": -0.27, "ωB97M-V": -0.26, "spread": "0.23 eV (128%)"}, "the_same_with_the_product_settled_to_a_lower_form_which_the_rates_do_not_use_eV": {"r²SCAN+rVV10": -0.4, "rev-vdW-DF2": -0.37, "optB88-vdW": -0.54, "HSE06-D3(BJ)": -0.49, "ωB97M-V": -0.41, "spread": "0.17 eV (43%)"}, "desorption_barrier_of_the_by_product_eV": {"r²SCAN+rVV10": 0.69, "rev-vdW-DF2": 0.64, "optB88-vdW": 0.68, "ωB97M-V": 0.63}, "vibrations": "calculated and estimated", "log10_prefactor_per_second_at_400_C": 14.7, "notes_on_the_results": {"doubts": ["Its top has no imaginary vibration among the atoms that were moved, so it's very flat, or needs more of the face to move."]}}, "other_reactions": [{"equation": "PhCOOH → C₇H₅O₂* + H*, by O–H scission, opening one of the face's Si–O bonds", "notes_on_the_results": {"doubts": ["At 400 °C its product mostly falls back."]}}]}}, "inhibitor_layers": {"Mo(110)": {"form": "a layer of C₇H₅O₂ from PhCOOH, held by O–Mo and C–Mo bonds (PhCOOH → C₇H₅O₂* + ½ H₂)", "molecules_in_the_cell": 3, "molecules_per_nm2": 2.0, "height_Å": 2.8, "bonds_to_the_face": {"O–Mo": {"for_each_molecule": 3.0, "mean_Å": 2.2}, "C–Mo": {"for_each_molecule": 12.3, "mean_Å": 2.47}}, "share_of_the_face_hidden_from_above": 0.86, "widest_opening_from_above_Å": 2.1, "widest_opening_with_one_missing_Å": 7.2, "energy_of_adding_the_first_eV": {"r²SCAN+rVV10": -4.79, "rev-vdW-DF2": -4.42, "optB88-vdW": -4.21, "spread": "0.58 eV (12%)"}}, "SiO₂": {"form": "a layer of C₇H₅O₂ from PhCOOH, held by O–Si bonds, in place of some of the face's OH (PhCOOH + OH* → C₇H₅O₂* + H₂O)", "molecules_in_the_cell": 5, "molecules_per_nm2": 3.4, "height_Å": 4.6, "bonds_to_the_face": {"O–Si": {"for_each_molecule": 1.0, "mean_Å": 1.65}}, "hydrogen_bonds": {"the face's O–H to its O": {"for_each_molecule": 0.2, "mean_Å": 1.76}}, "share_of_the_face_hidden_from_above": 0.89, "widest_opening_from_above_Å": 1.7, "widest_opening_with_one_missing_Å": 3.8, "face's_protons_left_in_the_cell": {"O–H": 1}, "energy_of_adding_the_first_eV": {"r²SCAN+rVV10": -0.4, "rev-vdW-DF2": -0.36, "optB88-vdW": -0.54, "HSE06-D3(BJ)": -0.49, "ωB97M-V": -0.41, "spread": "0.18 eV (45%)"}, "loss_by_heat": {"equation": "C₇H₅O₂* + H* → PhCOOH", "doubts": ["Some of these results are doubtful; see the notes after them."], "reaction_energy_with_the_by_product_in_the_gas_eV": {"r²SCAN+rVV10": 1.82, "rev-vdW-DF2": 1.52, "optB88-vdW": 1.83, "HSE06-D3(BJ)": 1.83, "ωB97M-V": 1.82, "spread": "0.31 eV (17%)"}, "vibrations": "calculated and estimated", "notes_on_the_results": {"doubts": ["Its top has no imaginary vibration among the atoms that were moved, so it's very flat, or needs more of the face to move.", "The step C₇H₅O₂* + H* → PhCOOH uses up a cell's 1 remaining acidic H, so by itself it can take at most 1 of its 5 molecules, and only thins the layer.", "The layer is crowded, in that its weakest molecule gains up to 0.5 eV less than a lone one in r²SCAN+rVV10. Any one molecule's loss can relieve that, so a fast loss may only thin the layer."]}}}}, "precursor_on_a_full_layer": {"Mo(110)": {"doubts": ["Some of these results are doubtful; see the notes after them."], "not_searched": ["The products of scission of its Mo–Cl bond didn't keep their bonds as DFT relaxed them.", "The products of scission of its Mo–O bond didn't keep their bonds as DFT relaxed them."], "whole_molecule": {"held_by": "bonding of its Mo to the face's Mo, bonding of its O to the face's Mo and bonding of its Mo to an inhibitor's C", "shortest_distances_Å": {"its O to the face's Mo": 2.02, "its Mo to the face's Mo": 2.59}, "height_of_its_Mo_above_the_undisturbed_layer's_highest_heavy_atom_Å": -0.2, "bader_charge_of_the_bound_molecule_e": -2.0, "binding_energy_eV": {"rev-vdW-DF2": -1.7, "optB88-vdW": -1.64}, "vibrations": "estimated", "desorption": {"log10_prefactor_per_second_at_400_C": 18.2, "log10_rate_constant_per_second": {"rev-vdW-DF2": [2.8, 6.3, 8.4], "optB88-vdW": [3.4, 6.7, 8.8]}}}, "notes_on_the_results": {"doubts": ["The search took the layer to a lower form. Relaxed alone in r²SCAN+rVV10, it lies 0.26 eV lower for the bound precursor, and that energy counts from it. No barrier to the layer's change was calculated."]}}, "SiO₂": {"note": "These take the layer as given, though r²SCAN+rVV10 doesn't show it to stay at 250 or 400 or 550 °C.", "cell": "1.45 nm², with 161 atoms in the slab and its layer, 1×1 k-points and a cutoff of 540 eV", "whole_molecule": {"held_by": "no bond or hydrogen bond, going by distances", "shortest_distances_Å": {"its Mo to an inhibitor's H": 3.02}, "height_of_its_Mo_above_the_undisturbed_layer's_highest_heavy_atom_Å": 0.0, "bader_charge_of_the_bound_molecule_e": -0.03, "binding_energy_eV": {"r²SCAN+rVV10": -0.48, "rev-vdW-DF2": -0.36, "optB88-vdW": -0.57, "HSE06-D3(BJ)": -0.57, "ωB97M-V": -0.53, "spread": "0.21 eV (44%)"}, "vibrations": "estimated", "desorption": {"log10_rate_constant_per_second": {"r²SCAN+rVV10": ["at once", "at once", "at once"], "rev-vdW-DF2": ["at once", "at once", "at once"], "optB88-vdW": [12.3, "at once", "at once"], "HSE06-D3(BJ)": [12.3, "at once", "at once"], "ωB97M-V": [12.7, "at once", "at once"]}}}, "other_reactions": [{"equation": "O–H* + MoO₂Cl₂ → O–MoO₂Cl* + HCl", "r²SCAN+rVV10": {"reaction_energy_with_the_by_product_in_the_gas_eV": 0.73}}]}}, "precursor_on_a_layer_with_one_molecule_missing": {"Mo(110)": {"not_searched": ["No further reaction was searched, since in the learned potential the precursor reacts freely with the face itself."], "whole_molecule": {"held_by": "bonding of its Mo to the face's Mo, bonding of its O to the face's Mo and bonding of its Cl to the face's Mo", "shortest_distances_Å": {"its O to the face's Mo": 2.04, "its Mo to the face's Mo": 2.29}, "height_of_its_Mo_above_the_undisturbed_layer's_highest_heavy_atom_Å": -0.5, "bader_charge_of_the_bound_molecule_e": -2.51, "binding_energy_eV": {"r²SCAN+rVV10": -5.67, "rev-vdW-DF2": -5.09, "optB88-vdW": -5.09, "spread": "0.58 eV (10%)"}, "vibrations": "estimated", "desorption": {"log10_prefactor_per_second_at_400_C": 18.2, "log10_rate_constant_per_second": {"r²SCAN+rVV10": [-35.4, -23.4, -15.9], "rev-vdW-DF2": [-29.8, -19.1, -12.3], "optB88-vdW": [-29.8, -19.1, -12.3], "spread": [5.6, 4.3, 3.6]}}}, "fastest_reaction_by_r²SCAN+rVV10_at_400_C": {"equation": "MoO₂Cl₂ → MoO₂Cl* + Cl*", "doubts": ["Some of these results are doubtful; see the notes after them."], "sort": "scission of its Mo–Cl bond", "reaction_energy_eV": {"r²SCAN+rVV10": -5.65, "rev-vdW-DF2": -5.11, "optB88-vdW": -5.09, "spread": "0.56 eV (10%)"}, "vibrations": "from the clean face and estimated", "notes_on_the_results": {"doubts": ["No barrier was found on the path to its product. By r²SCAN+rVV10 at 400 °C its product mostly falls back, so its rate rests on the assumed further step, and would be higher if that is quicker, as when its parts move apart on the metal or one of them desorbs.", "That nothing hinders its way from the gas is the learned potential's finding alone."]}}}, "SiO₂": {"note": "These take the layer as given, though r²SCAN+rVV10 doesn't show it to stay at 250 or 400 or 550 °C.", "cell": "1.45 nm², with 149 atoms in the slab and its layer, 1×1 k-points and a cutoff of 540 eV", "whole_molecule": {"held_by": "bonding of its Mo to an inhibitor's O", "shortest_distances_Å": {"its Mo to an inhibitor's O": 2.33}, "height_of_its_Mo_above_the_undisturbed_layer's_highest_heavy_atom_Å": -2.7, "bader_charge_of_the_bound_molecule_e": -0.05, "binding_energy_eV": {"r²SCAN+rVV10": -0.95, "rev-vdW-DF2": -0.79, "optB88-vdW": -1.06, "HSE06-D3(BJ)": -1.07, "ωB97M-V": -0.97, "spread": "0.28 eV (29%)"}, "vibrations": "estimated", "desorption": {"log10_prefactor_per_second_at_400_C": 18.3, "log10_rate_constant_per_second": {"r²SCAN+rVV10": [9.4, 11.4, 12.6], "rev-vdW-DF2": [10.9, 12.6, "at once"], "optB88-vdW": [8.3, 10.6, 11.9], "HSE06-D3(BJ)": [8.2, 10.5, 11.9], "ωB97M-V": [9.2, 11.2, 12.5], "spread": [2.7, 2.1, null]}}}, "fastest_reaction_by_r²SCAN+rVV10_at_400_C": {"equation": "O–H* + MoO₂Cl₂ → O–MoO₂Cl* + HCl", "sort": "exchange of its Cl with the face's O–H", "lengths_at_its_top_Å": {"O–H, parting": 1.54, "H–Cl, forming": 1.36, "Mo–O, forming": 2.04}, "reaction_energy_with_the_by_product_in_the_gas_eV": {"r²SCAN+rVV10": 0.01, "rev-vdW-DF2": 0.13, "optB88-vdW": -0.01, "HSE06-D3(BJ)": -0.06, "ωB97M-V": -0.04, "spread": "0.19 eV"}, "vibrations": "calculated and estimated"}}}, "comparison": {"about": "These are calculated steps on ideal slabs, and no forecast of whether or where a film grows, even where the methods agree. A rule that we built on such steps called 22 of 50 published cases of selective deposition rightly (44%), where always saying “no selectivity” gets 25. What follows comes from the same states as the rates above. The precursor's uptake is how often an empty site gains it for at least a second. Where the bound molecule stays that long, every collision is assumed to count, less any that a calculated saddle before that state turns back. Otherwise it's the collisions times the chance of its likeliest reaction that leaves its central atom there. It has a range where a product can fall back or carry that atom off, or where the whole molecule, if it ignored its neighbours, would fill most sites but leaves within a second, as the further step that uses that state up takes a second or no time. Where r²SCAN+rVV10 has a by-product leave within that second, its calculated exit is the further step, and gives no range. By our own criterion the inhibitor stays where a lone molecule takes the layer's form within 100 s at 100 Pa, and then can't return to the gas within a second. A form that loses an H to a metal, or an acidic one to a bare metallic nitride's N or a metal's adsorbed O (whose hop to the metal is assumed), stays instead unless it's over 0.2 eV uphill in free energy, with that H adsorbed or gone as H₂ at 0.1 Pa, and always where we lack the H's energy. The layer is then taken to be complete, unless heat removes one of its molecules, or takes one over the top of a scission on a metal (other than a β hydrogen's), within a second, which may only thin it, and the precursor then has no rate. Nor has it where a form that wouldn't last crosses such a top, or loses one of two fragments other than H, sooner than it returns to the gas. Otherwise, where no form stays the surface is taken to be clean, though a few molecules may still break there, and where only another form does, whose layer wasn't calculated, the precursor has no rate. A layer is full by our own cut-off on what a further molecule gains, and a missing molecule's site is as it was before the inhibitor came. Further bonds, cross-links and reactions of a molecule's leftover ligands are left out, and only a few sorts of loss were searched. A form that has given off a by-product is assumed not to return, though on a hydroxylated oxide it might, by taking a neighbouring OH's proton.", "the_inhibitor's_fate": {"Mo(110)": {"note": "These leave out its decomposition, which has no calculated rate.", "r²SCAN+rVV10": ["stays unless it decomposes", "stays unless it decomposes", "stays unless it decomposes"], "rev-vdW-DF2": ["stays unless it decomposes", "stays unless it decomposes", "stays unless it decomposes"], "optB88-vdW": ["stays unless it decomposes", "stays unless it decomposes", "stays unless it decomposes"]}, "SiO₂": {"r²SCAN+rVV10": ["is thinned by heat", "is thinned by heat", "is thinned by heat"], "rev-vdW-DF2": ["is thinned by heat", "is thinned by heat", "is thinned by heat"], "optB88-vdW": ["is thinned by heat", "is thinned by heat", "is thinned by heat"], "HSE06-D3(BJ)": ["is thinned by heat", "is thinned by heat", "is thinned by heat"], "ωB97M-V": ["is thinned by heat", "is thinned by heat", "is thinned by heat"]}}, "at_400_C": {}}}